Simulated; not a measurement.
{"formula": "YMgGaS4", "space_group": "Imma", "property": "dielectric response", "method": {"name": "r²SCAN perturbation theory, at 0 K", "program": "dft", "known_error": "In our tests against measurements, in r²SCAN, electronic permittivities of main-group and closed-shell compounds were typically 4% too high (65 crystals), and static ones under 20 were 4% off (85, mostly measured at room temperature)."}, "notes": ["In our tests on crystals that have gaps under 1.5 eV and no Pb or Bi, the electronic permittivity was up to 40% off.", "The indices and the reflectance, at normal incidence, hold well below the gap and above the vibrations, and the polarisability is by Clausius and Mossotti's relation. A single permittivity is a mean over directions, and the single index and the reflectance follow from the mean electronic permittivity. The principal indices are listed lowest first, and the birefringence is their spread.", "Tensors have x along a and y in the plane of a and b, and a Born tensor is that of the atom at its site's listed position, with a row for each direction of the field. An element's sites are numbered in the structure's order.", "The listed frequencies are harmonic, at Γ and transverse, with each degenerate set given once. Stability away from Γ wasn't calculated."], "caution": "Some of these results are doubtful; see the notes after them.", "structure": {"cell": {"a": 7.557, "b": 7.541, "c": 10.639}, "sites": [["Y", "4c", 0.25, 0.25, 0.25], ["Mg", "4a", 0, 0, 0], ["Ga", "4e", 0, 0.25, 0.6199], ["S", "8h", 0, 0.0055, 0.7533], ["S", "8i", 0.2413, 0.25, 0.9958]], "relaxed_in": "r²SCAN", "starting_structure": "a calculated one from the Alexandria database"}, "values": {"static_permittivity": 13.2, "electronic_permittivity": 5.91, "ionic_permittivity": 7.28, "refractive_index": 2.43, "principal_refractive_indices": [2.427, 2.428, 2.437], "birefringence": 0.01, "reflectance_below_the_gap": 0.174, "electronic_polarisability_Å3_per_formula_unit": 22.5, "static_permittivity_tensor": [[13.9, 0, 0], [0, 12.6, 0], [0, 0, 13.0]], "electronic_permittivity_tensor": [[5.94, 0, 0], [0, 5.89, 0], [0, 0, 5.89]], "born_charges_e": [{"site": "Y", "mean": 3.87, "tensor": [[3.92, 0, -0.41], [0, 3.81, 0], [-0.4, 0, 3.88]]}, {"site": "Mg", "mean": 2.35, "tensor": [[2.54, 0, 0], [0, 2.2, 0.04], [0, 0.03, 2.32]]}, {"site": "Ga", "mean": 3.25, "tensor": [[3.08, 0, 0], [0, 3.44, 0], [0, 0, 3.24]]}, {"site": "S1", "mean": -2.46, "tensor": [[-2.08, 0, 0], [0, -3.18, 0.83], [0, 0.96, -2.11]]}, {"site": "S2", "mean": -2.28, "tensor": [[-2.69, 0, 0.91], [0, -1.54, 0], [0.76, 0, -2.61]]}], "infrared_active_frequencies_cm-1": [71, 89, 96, 113, 118, 134, 214, 216, 230, 230, 232, 251, 266, 271, 280, 295, 301, 303, 304, 362], "permittivity_that_each_adds": [0.0, 0.02, 0.0, 0.05, 0.45, 0.18, 2.08, 1.14, 0.24, 0.03, 0.01, 0.0, 0.05, 0.0, 0.98, 0.85, 0.55, 0.54, 0.12, 0.0], "other_optical_frequencies_cm-1": [73, 118, 122, 130, 139, 165, 184, 194, 210, 212, 231, 245, 253, 261, 266, 307, 308, 319, 370], "highest_polar_longitudinal_frequency_cm-1": 394}, "ground_state": {"method": "r²SCAN", "program": "dft", "energy_above_hull_meV_per_atom": 70, "magnetic_order": "none"}, "notes_on_the_results": {"notes": ["The k-mesh may be coarse for the vibrations. It wasn't refined further, since a small error in their forces would change the static permittivity by under 4%.", "The least direct gap is only 0.84 eV in r²SCAN, whose gaps are usually too narrow, so the electronic permittivity and the figures that grow with it may be too large. In our tests r²SCAN's ε∞ was 7% above measurement in GaAs, but 29% in Cu₂O, whose band edge has d states.", "Of the 7.28 that the ions add to the mean permittivity, 2.08 comes from the vibration at 214 cm⁻¹ (kinetic energy 59% S, 26% Y and 12% Mg), 1.14 from that at 216 cm⁻¹ (47% S, 38% Y and 15% Mg) and 0.98 from that at 280 cm⁻¹ (56% Mg, 26% S and 18% Ga). The lowest vibration that adds 0.1 or more is at 118 cm⁻¹ (46% S, 34% Ga and 19% Mg), and adds 0.45. The polar vibrations' mean frequency, weighted by what each adds and taken over inverse squares, is 217 cm⁻¹.", "The lowest optical vibration's kinetic energy is 67% Y and 23% S, and the highest one's 100% S.", "The structure's symmetry forbids piezoelectricity.", "The remaining notes are on the crystal's structure and ground state.", "At its size, the gap in r²SCAN is typically 20 to 40% too narrow, by our tests, and can be under half the real one."]}, "run_times": {"this_property": ["r²SCAN DFPT Γ-point phonons, permittivity and Born charges with their ground state (14 atoms, 4×4×4 k-mesh, 6×6×6 k-mesh for the density and further k-points of its own for the field's response): 2.0 min on 16 vCPUs (Intel Xeon)."]}}